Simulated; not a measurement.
{"film": "amorphous In–Ga–Zn oxide (In:Ga:Zn = 4:2:3)", "defect": "one added H", "method": "Plane-wave PAW DFT in VASP 6.6.1, with the potentials In_d, Ga_d_GW, Zn, O and H, at 450 eV, in a periodic amorphous cell of about 72 metal atoms, made self-consistent at the one k-point (¼, ¼, ¼). Each run begins with a rough one in PBEsol, which in a charged cell gives a BRMIX warning, as it starts from neutral atoms. Every run is a single point at a structure that r²SCAN relaxed in our DFT code, in a cell that a learned potential had quenched. A defect's structure is a minimum from a search about one site. It needn't be the lowest there, nor its charge the stable one. The cell has one defect for about 100 O, and a uniform background cancels any charge. Its O are matched to the perfect film's by the least movement, which also names any vacant site, and a distance from the defect is from the nearest of that site and its H. The O K edge is the absorption of X-rays by one O's 1s electron, in the dipole approximation, as the mean of three polarisations. The cell is made self-consistent, without spin, with a whole 1s electron or half of one taken from that O and from the cell, in the meta-GGA r²SCAN or LAK. With that density held, the empty levels are found at four special k-points. A line's energy is its level, plus the cost in total energy of the whole hole in the same functional, plus one constant for each method, which puts crystalline ZnO's highest peak at 537.6 eV, the median of seven published spectra, which span 1.1 eV. Lines are Gaussians, 1 eV wide at half height, and there are no vibrations or excitations of a second electron. Everything is for 528 to 548 eV. The edge is where the cross-section first reaches 0.25 Mb, the mean energy is weighted by it, and a peak is a maximum that stands out by 3% of the highest. An initial-state shift is the depth of r²SCAN's 1s level with no hole, less the mean in the perfect cell. For that, the levels of the half of the atoms that lie furthest from the defect are aligned with the perfect cell's. The O is the hydroxyl's, or at a vacancy the one within 4 Å whose level the vacancy changes most, up or down. It's compared with the O at the same site of the perfect film. A film's spectrum would be the mean over all its O. The initial-state shifts aren't corrected for the charged defect's periodic images or background. In, Ga and Zn count as bonded to O within 2.65, 2.35 and 2.5 Å, and to H within 2.45, 2.2 and 2.25, and H to O within 1.3.", "film's_making": "The film is modelled by 6 cubic, periodic and stoichiometric cells of 168 atoms, with no surface and no hydrogen of their own. A learned potential cooled each from a melt, at 10 K/ps from 1,900 to 700 K, at no pressure. 2 more of this film's cells were dropped for beginning to crystallise. r²SCAN relaxed the cells to zero pressure, though a cube keeps a shear stress of about 1 GPa, and aged them: it put a vacancy (neutral, and +2) or a proton at each O, or a hydride beside each metal atom, relaxed, undid that and relaxed again, and kept any form that was over 0.04 eV lower with no O–O or metal–metal bond. A wider search can still find lower ones. A sputtered or ALD film isn't made so, and its structure may differ.", "known_errors": "At three sites in r²SCAN with a whole hole, a 3×3×3 mesh in place of the four k-points changed the cross-section by 1% on average, and moved the edge and peaks by at most 0.1 eV, though a faint peak can come or go. No larger cell was tried, and no second code has repeated a spectrum.", "lab_check": "Six measured peaks of crystalline β-Ga₂O₃, In₂O₃ and Mg(OH)₂ were compared with our nearest ones. On the scale that we had fixed beforehand, from the highest peaks of ZnO and MgO, r²SCAN's with a whole hole were 1.0 eV off on average, or 30% of the peaks' spacing, which misses our bar of 15%. That matched different peaks of MgO, so after seeing the spectra we set the scale here on ZnO alone. On it the miss is 0.5 eV (15%) with a whole hole in either functional, which is no fresh test. Half a hole does as well on the oxides, but gives no separate first peak in the hydroxide. The heights weren't checked, and we found no measured spectrum of a film like these or of a defect.", "series": "O K edges: added H atoms in amorphous In–Ga–Zn oxide (In:Ga:Zn = 4:2:3)", "cell": {"name": "cell 2, site 78", "atoms_with_no_defect": "In32 Ga16 Zn24 O96", "side_Å": 12.93, "film's_density_g/cm³": 6.04}, "charge": "+1", "hydrogen_is": "a hydroxyl", "atoms_within_4_Å_of_the_defect_or_described_below,_by_their_numbers_in_this_cell,_xyz_in_Å": "H 168: 0.00 0.00 0.00; O 100: -0.76 0.57 0.39; O 144: 0.93 -1.16 -0.28; Zn 54: 0.75 -1.12 1.77; Zn 58: -0.06 1.96 1.65; In 4: -1.69 1.43 -1.33; In 11: -0.13 -1.71 -2.09; In 28: -2.49 -0.70 0.94; O 146: -0.41 0.30 -2.71; O 78: -1.97 -1.87 -0.82; O 157: 0.31 2.48 -1.47; O 92: -0.96 -2.10 1.89; O 120: 0.72 0.56 2.86; In 1: 2.84 -1.16 -1.10; O 80: 1.71 2.74 1.34; O 75: -3.38 1.06 0.04; In 8: 2.31 2.66 -0.73; O 96: 3.37 0.86 -0.98; In 20: -1.08 -3.47 0.31; O 161: 2.29 -2.20 2.03; O 163: 1.94 -1.51 -2.98; O 123: -1.62 2.92 2.13; Zn 61: 2.47 1.55 2.72", "O": "atom 100", "is": "a hydroxyl's O", "neighbours_(and_how_many_O_each_metal_has)": "Zn at 2.00 Å (4 O), In at 2.13 Å (6 O), In at 2.22 Å (6 O); H at 1.026 Å", "from_the_defect_Å": 1.03, "in_the_perfect_film": "Zn at 1.94 Å (4 O), In at 2.09 Å (6 O), In at 2.15 Å (6 O), Zn at 2.17 Å (5 O)", "moved_from_there_Å": 0.14, "initial-state_shift_in_r²SCAN_eV": 0.77, "of_which_the_change_from_the_perfect_film_eV": 1.23, "absorption_in_the_perfect_film": {"cross-section_in_Mb_at_every_0.5_eV_from_528_eV": {"r²SCAN, whole hole": "0.00 0.00 0.00 0.00 0.01 0.03 0.09 0.20 0.33 0.49 0.70 0.86 0.88 0.79 0.72 0.70 0.69 0.72 0.80 0.82 0.84 0.84 0.72 0.63 0.68 0.71 0.63 0.55 0.47 0.41 0.37 0.32 0.27 0.25 0.25 0.26 0.28 0.30 0.32 0.33 0.33", "r²SCAN, half a hole": "0.00 0.00 0.00 0.01 0.03 0.07 0.14 0.23 0.33 0.49 0.69 0.86 0.86 0.79 0.78 0.74 0.73 0.81 0.91 0.95 1.02 0.97 0.83 0.82 0.93 0.93 0.84 0.72 0.62 0.58 0.50 0.40 0.33 0.30 0.29 0.31 0.34 0.36 0.38 0.38 0.36", "LAK, whole hole": "0.00 0.00 0.00 0.00 0.01 0.04 0.10 0.21 0.33 0.48 0.70 0.85 0.87 0.78 0.69 0.66 0.66 0.70 0.77 0.79 0.81 0.81 0.71 0.62 0.66 0.68 0.60 0.52 0.44 0.39 0.36 0.31 0.27 0.25 0.24 0.25 0.28 0.30 0.32 0.33 0.33"}, "peaks_in_eV_(and_Mb)": {"r²SCAN, whole hole": "533.8 (0.89), 538.3 (0.85), 540.4 (0.71)", "r²SCAN, half a hole": "533.7 (0.88), 538.1 (1.02), 540.2 (0.95)", "LAK, whole hole": "533.8 (0.88), 538.3 (0.82), 540.3 (0.69)"}, "edge_eV": {"r²SCAN, whole hole": 531.69, "r²SCAN, half a hole": 531.62, "LAK, whole hole": 531.66}, "mean_energy_eV": {"r²SCAN, whole hole": 538.42, "r²SCAN, half a hole": 538.69, "LAK, whole hole": 538.41}}, "absorption_with_the_defect": {"cross-section_in_Mb_at_every_0.5_eV_from_528_eV": {"r²SCAN, whole hole": "0.00 0.00 0.00 0.00 0.00 0.00 0.00 0.00 0.01 0.04 0.10 0.22 0.37 0.53 0.70 0.76 0.74 0.75 0.80 0.84 0.94 1.16 1.31 1.24 1.14 1.09 0.98 0.89 0.74 0.56 0.46 0.41 0.37 0.32 0.29 0.26 0.26 0.29 0.34 0.37 0.37", "r²SCAN, half a hole": "0.00 0.00 0.00 0.00 0.00 0.00 0.00 0.01 0.04 0.08 0.14 0.24 0.34 0.48 0.63 0.68 0.65 0.72 0.74 0.69 0.79 0.99 1.10 1.10 1.08 1.10 1.23 1.39 1.28 1.02 0.83 0.71 0.58 0.47 0.38 0.33 0.34 0.38 0.43 0.47 0.44", "LAK, whole hole": "0.00 0.00 0.00 0.00 0.00 0.00 0.00 0.00 0.01 0.04 0.09 0.20 0.33 0.49 0.66 0.76 0.77 0.77 0.78 0.82 0.93 1.13 1.29 1.20 1.09 1.06 0.96 0.86 0.73 0.57 0.46 0.41 0.37 0.32 0.29 0.27 0.26 0.28 0.32 0.36 0.37"}, "peaks_in_eV_(and_Mb)": {"r²SCAN, whole hole": "539.0 (1.32)", "r²SCAN, half a hole": "536.8 (0.75), 541.6 (1.39)", "LAK, whole hole": "539.0 (1.29)"}, "edge_eV": {"r²SCAN, whole hole": 533.62, "r²SCAN, half a hole": 533.57, "LAK, whole hole": 533.71}, "mean_energy_eV": {"r²SCAN, whole hole": 539.71, "r²SCAN, half a hole": 540.32, "LAK, whole hole": 539.74}}, "change_from_the_perfect_film_eV": {"edge": {"r²SCAN, whole hole": 1.92, "r²SCAN, half a hole": 1.96, "LAK, whole hole": 2.05}, "mean energy": {"r²SCAN, whole hole": 1.29, "r²SCAN, half a hole": 1.63, "LAK, whole hole": 1.33}}, "run_times": ["r²SCAN ground state, with core levels and field gradients, in VASP, 2 runs (168 to 169 atoms): 508 to 525 s each on 16 vCPUs (Intel Xeon).", "r²SCAN single point with a core hole, and its absorption at that density, in VASP, 2 runs (168 to 169 atoms): 1,792 to 1,865 s each on 16 vCPUs (AMD EPYC).", "r²SCAN single point with half a core hole, and its absorption at that density, in VASP, 2 runs (168 to 169 atoms): 2,474 to 2,733 s each on 16 vCPUs (AMD EPYC).", "LAK single point with a core hole, and its absorption at that density, in VASP, 2 runs (168 to 169 atoms): 2,060 to 2,676 s each on 16 vCPUs (AMD EPYC, Intel Xeon).", "LAK ground state, with core levels and field gradients, in VASP, 2 runs (168 to 169 atoms): 597 to 656 s each on 16 vCPUs (Intel Xeon)."]}